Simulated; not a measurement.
{"formula": "Na2AlCrO4", "space_group": "P2/m", "property": "band gap", "method": {"name": "HSE06, without phonons or spin–orbit coupling", "program": "dft", "known_error": "In our tests on 44 magnetic insulators of 3d metals, HSE06 missed the measured gap, mostly an edge of absorption, by 0.7 eV on average, and was usually too wide."}, "notes": ["Whether the gap is direct is judged in the zone of the magnetic cell, which is twice as large as the crystal's primitive cell and folds its bands.", "Excitations within a partly filled d shell can absorb light far below this gap.", "The remaining notes are on the crystal's structure and ground state.", "r²SCAN+U can choose the wrong magnetic order, or give one to a crystal that really has none."], "values": {"band_gap_eV": 5.17, "gap_type": "indirect", "least_direct_gap_eV": 5.3, "sizes_of_the_largest_moments_within_atomic_spheres_μB": {"Cr": 2.47}}, "structure": {"cell": {"a": 5.085, "b": 2.914, "c": 5.545, "beta": 107.58}, "sites": [["Na", "1a", 0, 0, 0], ["Na", "1e", 0.5, 0.5, 0], ["Al", "1f", 0, 0.5, 0.5], ["Cr", "1g", 0.5, 0, 0.5], ["O", "2m", 0.2219, 0, 0.6923], ["O", "2n", 0.2569, 0.5, 0.3047]], "relaxed_in": "r²SCAN+U (U = 1 eV on Cr)", "starting_structure": "a calculated one from the Alexandria database"}, "ground_state": {"method": "r²SCAN+U", "program": "dft", "energy_above_hull_meV_per_atom": 18, "band_gap_eV": 3.65, "magnetic_order": "antiferromagnetic"}, "run_times": {"this_property": ["HSE06 single point with band energies (16 atoms, 36 k-points, bands at 10 k-points, spin-polarised): 14 s on 16 vCPUs (AMD EPYC)."]}}